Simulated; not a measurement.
{"material": "Sn₄As₃ on α-Ga₂O₃(0001)", "family": "contacts to zinc oxide and gallium oxide", "design": {"semiconductor": "alpha-Ga2O3", "face": "(0001)", "contact": "Sn4As3"}, "name": "Sn₄As₃ on α-Ga₂O₃(0001)", "semiconductor": "alpha-Ga2O3", "semiconductor_face": "(0001)", "contact": "Sn4As3", "contact_structure": "relaxed from COD 1010003", "contact_space_group": "R-3m", "spin": "none, so any magnetic order is left out", "terminating_element": null, "segregated_element": null, "method": "Periodic cells of alternating semiconductor and contact, each with two interfaces and its own orientation of the contact, which takes the strain. The learned potential PET-MAD chose each cell's endings and arrangement. Our DFT code then relaxed all but the semiconductor's middle in r²SCAN (PAW, 480 eV). A barrier joins r²SCAN's Fermi level to the bulk's HSE06 band edges through the electrostatic potential in that middle, with spin–orbit coupling in the valence edge. It and the interface energy are means of the cell's two interfaces. The interface energy is against the bulk semiconductor and the strained contact, whose strain energy is the learned potential's, at the chemical potentials given, which are in the middle of any range that is left free, and against the pure element for any added atoms. That with no reservoir has each cell at the potentials that favour it least, of those that the two crystals allow. A relaxation has settled once its forces are under 0.12 eV/Å and the next step promises under 0.03 eV, or once they are under 0.35 eV/Å and two steps have gained under 0.03 eV.", "check_against_measurements": {"summary": "This method failed its comparison with measurements on such contacts. Against published electron barriers of 28 contacts on ZnO and β-Ga₂O₃, it was 0.57 eV off (root mean square), and 0.28 eV too low on average. The difference between two contacts was 0.75 eV off, which is worse than the 0.25 eV of predicting none, as it makes barriers vary with the metal far more than measured ones do. Compounds and interface energies are unchecked. That comparison came before the search was made to favour stoichiometric faces, and a rerun of most of its cases was still worse than predicting none. The calculated gaps of ZnO and β-Ga₂O₃ are only 2.50 and 4.19 eV, against a measured 3.35 (as quoted in Allen's thesis, University of Canterbury, 2008) and 4.88 (as quoted by Mock et al., Physical Review B 96, 245205, 2017), so hole barriers are probably too low. So these values are this method's, and aren't known to be a real contact's.", "properties": {}}, "notes": ["with one cell, the barrier is that of the arrangement found, and another search could give a different one", "arsenic's chemical potential is against its layers as r²SCAN relaxed them, which lie much further apart than in grey arsenic", "every interface is clean and at 0 K; the search lets the outer 3 to 4 Å of each crystal mix, which for a reactive metal can take up most or all of the contact, as that may be only 11 Å thick", "the search is short and can miss the lowest arrangement, and the barriers have no image lowering or band bending", "the k-mesh is shifted to leave out the zone's centre, so states at a band's very edge aren't sampled; a negative barrier means that the Fermi level lies in the band, and its size is rough", "VASP supplied the band edges' small steps from the k-mesh to the true extrema, and the spin–orbit shift", "in choosing the cells, any more or less O than a stoichiometric face has was priced at whichever end of the semiconductor's range of chemical potentials favours it least"], "electron_barrier_eV": 1.2, "hole_barrier_eV": 3.42, "hse06_band_gap_eV": 4.62, "interface_energy_J_per_m2": 1.21, "interface_energy_with_no_reservoir_J_per_m2": 1.4, "values_are": "means over the cells", "cells_without_a_result": 0, "barrier_standard_error_eV": 0.55, "barrier_standard_error_is": "from the difference between a cell's two interfaces", "chemical_potentials_against_the_elements_eV": {"Ga": -2.59, "O": -1.72, "Sn": -0.11, "As": -0.14}, "cells": [{"contact_face": "(0001)", "contact_strains_percent": [5.0, 5.0], "area_angstrom2": 64.5, "formula": "As19Ga59O89Sn31", "electron_barrier_eV": 1.2, "hole_barrier_eV": 3.42, "interface_energy_J_per_m2": 1.21, "rough_electron_barriers_at_the_semiconductors_upper_and_lower_faces_from_the_field_in_its_middle_eV": [0.65, 1.75], "k_mesh": [4, 4, 1], "largest_force_eV_per_angstrom": 0.094, "relaxation_settled": true, "thickest_mixed_layer_angstrom": 0.0, "contact_atoms": 50, "contact_atoms_over_3.6_angstrom_from_the_semiconductors": 40, "structure_from_the_learned_potential": {"lattice_angstrom": [[0.0, 8.633, 0.0], [-7.476, -4.317, 0.0], [4.14, 4.788, 44.782]], "species": ["As", "Sn", "Sn", "Sn", "Sn", "Sn", "Sn", "As", "As", "Sn", "Sn", "Ga", "Ga", "Ga", "O", "O", "O", "O", "O", "O", "O", "O", "O", "Ga", "Ga", "Ga", "Ga", "Ga", "Ga", "O", "O", "O", "O", "O", "O", "O", "O", "O", "Ga", "Ga", "Ga", "Ga", "Ga", "Ga", "O", "O", "O", "O", "O", "O", "O", "O", "O", "Ga", "Ga", "Ga", "Ga", "Ga", "Ga", "O", "O", "O", "O", "O", "O", "O", "O", "O", "Ga", "Ga", "Ga", "Ga", "Ga", "Ga", "O", "O", "O", "O", "O", "O", "O", "O", "O", "Ga", "Ga", "Ga", "Ga", "Ga", "Ga", "O", "O", "O", "O", "O", "O", "O", "O", "O", "Ga", "Ga", "Ga", "Ga", "Ga", "Ga", "O", "O", "O", "O", "O", "O", "O", "O", "O", "Ga", "Ga", "Ga", "Ga", "Ga", "Ga", "O", "O", "O", "O", "O", "O", "O", "O", "O", "Ga", "Ga", "Ga", "Ga", "Ga", "Ga", "O", "O", "O", "O", "O", "O", "O", "O", "O", "Ga", "Ga", "Ga", "Ga", "Ga", "Ga", "O", "O", "O", "O", "O", "O", "O", "O", "Sn", "Ga", "Ga", "Sn", "As", "As", "Sn", "Sn", "Sn", "Sn", "Sn", "As", "As", "Sn", "Sn", "Sn", "Sn", "As", "As", "As", "As", "Sn", "Sn", "Sn", "Sn", "As", "As", "As", "As", "Sn", "Sn", "Sn", "Sn", "As", "As", "As", "As", "Sn", "Sn", "Sn", "Sn"], "cartesian_positions_angstrom": [[-5.846, 0.442, -14.656], [-6.1, 4.726, -13.927], [-1.562, 8.594, -14.15], [-1.174, 4.107, -14.566], [-3.79, 2.174, -14.278], [-5.411, -1.319, -12.752], [-0.693, 2.27, -12.097], [-2.849, 7.187, -12.109], [-4.936, 3.187, -12.037], [-2.633, 4.542, -11.809], [-7.413, 1.464, -10.582], [-2.632, -1.348, -9.594], [-7.451, -1.571, -9.498], [-4.87, 2.998, -9.486], [-0.795, 7.109, -9.139], [-5.911, 1.485, -9.068], [-3.357, 0.172, -8.976], [-0.691, 4.445, -9.006], [-3.14, 2.872, -9.027], [-3.387, 5.705, -9.041], [-5.713, -1.478, -8.992], [-0.938, 1.341, -8.921], [-5.823, 4.437, -8.956], [-4.986, 0.004, -8.083], [-0.003, 8.602, -8.075], [-2.469, 4.355, -8.082], [-2.49, 1.449, -7.745], [-4.986, -2.868, -7.748], [-7.469, 1.413, -7.484], [-4.224, 1.352, -6.78], [-1.529, -0.019, -6.756], [-1.714, 3.01, -6.765], [-1.718, 5.654, -6.75], [-6.716, 2.97, -6.758], [-4.236, -1.332, -6.744], [-6.496, -0.002, -6.73], [-4.009, 4.345, -6.751], [-6.689, -3.012, -6.718], [0.0, 2.843, -5.892], [-2.517, -1.42, -5.897], [-4.957, 2.898, -5.897], [-4.982, -0.002, -5.292], [-7.481, -4.31, -5.295], [-2.494, 4.312, -5.295], [-3.251, -0.123, -4.492], [-0.762, 1.567, -4.486], [-3.467, 2.877, -4.492], [-5.739, 4.179, -4.494], [-3.243, 5.887, -4.491], [-5.967, -1.437, -4.484], [-0.756, 4.191, -4.5], [-5.74, 1.568, -4.499], [-0.976, 7.194, -4.496], [-2.492, 1.439, -3.657], [-4.984, -2.878, -3.657], [0.0, 5.755, -3.657], [0.0, 2.878, -3.064], [-2.492, -1.439, -3.064], [-4.984, 2.878, -3.064], [-6.72, 0.128, -2.24], [-1.736, 2.75, -2.24], [-6.498, -2.878, -2.24], [-1.736, 0.128, -2.24], [-4.228, -1.567, -2.24], [-1.513, 5.755, -2.24], [-4.228, 4.445, -2.24], [-6.72, 2.75, -2.24], [-4.005, 1.439, -2.24], [-4.984, 0.0, -1.417], [-7.476, -4.316, -1.417], [-2.492, 4.316, -1.417], [-2.492, 1.439, -0.823], [-4.984, 5.755, -0.823], [-7.476, 1.439, -0.823], [-0.757, 1.311, 0.0], [-5.741, -1.311, 0.0], [-0.979, 4.316, 0.0], [-3.249, 5.627, 0.0], [-0.757, 7.322, 0.0], [-3.471, 0.0, 0.0], [-5.741, 1.311, 0.0], [-3.249, 3.006, 0.0], [-5.963, 4.316, 0.0], [0.0, 2.878, 0.823], [-2.492, -1.439, 0.823], [-4.984, 2.878, 0.823], [-4.984, 0.0, 1.417], [-7.476, -4.316, 1.417], [-2.492, 4.316, 1.417], [-4.228, 1.567, 2.24], [-6.72, -0.128, 2.24], [-4.005, -1.439, 2.24], [-6.72, -2.75, 2.24], [-1.736, -0.128, 2.24], [-6.498, 2.878, 2.24], [-1.736, 5.884, 2.24], [-4.228, 4.188, 2.24], [-1.513, 2.878, 2.24], [-2.492, 1.439, 3.064], [-4.984, -2.878, 3.064], [0.0, 5.755, 3.064], [0.0, 2.878, 3.657], [-2.492, -1.439, 3.657], [-4.984, 2.878, 3.657], [-5.745, -1.569, 4.502], [-3.247, 0.128, 4.507], [-5.963, 1.443, 4.507], [-0.76, 7.066, 4.507], [-5.733, 4.441, 4.506], [-0.981, 1.445, 4.504], [-3.252, 2.75, 4.51], [-0.754, 4.44, 4.508], [-3.472, 5.761, 4.508], [-4.987, -0.004, 5.294], [-7.473, -4.31, 5.289], [-2.493, 4.319, 5.302], [-2.492, 1.441, 5.895], [-4.984, -2.873, 5.901], [-0.005, 5.75, 5.898], [-6.717, -3.009, 6.741], [-6.724, 3.002, 6.745], [-1.738, 5.614, 6.742], [-6.494, 0.007, 6.754], [-4.226, 1.319, 6.755], [-1.527, 0.004, 6.749], [-4.23, -1.304, 6.756], [-1.744, 2.995, 6.771], [-3.998, 4.318, 6.763], [-4.987, 2.88, 7.503], [-2.489, 7.184, 7.524], [-7.474, -1.438, 7.552], [-0.02, 8.597, 8.12], [-5.005, 0.041, 8.136], [-2.469, 4.308, 8.154], [-5.732, 4.23, 8.964], [-0.701, 1.547, 8.988], [-3.288, 5.878, 8.978], [-0.994, 7.18, 8.981], [-5.963, -1.416, 8.999], [-0.758, 4.205, 9.016], [-5.773, 1.575, 9.05], [-3.468, 2.852, 9.072], [-3.321, -0.074, 9.05], [-5.01, -2.838, 9.762], [-2.382, 1.443, 9.837], [-0.042, 5.751, 10.043], [-5.057, 2.969, 10.287], [-2.535, -1.469, 10.321], [-7.46, -1.418, 10.391], [-1.695, 2.714, 11.212], [-1.898, 0.083, 11.169], [-6.68, 2.809, 11.24], [-6.746, 0.058, 11.302], [-1.606, 5.815, 11.232], [-4.213, 4.375, 11.319], [-6.564, -2.932, 11.289], [-4.283, -1.572, 11.276], [-4.805, 0.482, 11.78], [-2.379, 4.283, 11.861], [-0.2, -0.087, 11.872], [-5.04, -2.863, 12.838], [-2.39, 4.076, 14.323], [-0.743, 0.252, 14.242], [0.015, 2.86, 14.437], [-4.579, 2.543, 14.622], [-3.362, -0.364, 14.487], [-2.616, 5.985, 16.297], [-7.108, 3.239, 16.362], [-3.509, 1.175, 16.7], [-7.225, -1.541, 17.094], [-5.935, 0.73, 17.547], [-1.527, 4.529, 18.71], [-5.32, 5.243, 17.587], [-1.439, 9.05, 18.525], [-6.442, 0.516, 20.146], [-2.549, 2.484, 20.113], [-6.301, 4.802, 20.107], [-2.551, 6.932, 19.991], [-0.198, 2.538, 21.516], [-3.998, 0.292, 21.554], [-0.245, 6.939, 21.458], [-3.962, 4.693, 21.575], [-0.982, 9.057, 23.324], [-4.763, 6.872, 23.381], [-0.962, 4.749, 23.318], [-4.768, 2.545, 23.352], [-6.088, 0.423, 24.732], [-2.398, 2.58, 24.692], [-6.084, 4.692, 24.735], [-2.374, 6.893, 24.7], [0.548, 2.49, 26.831], [-3.143, 0.361, 26.686], [0.562, 6.829, 26.747], [-3.278, 4.708, 26.529], [-0.76, 8.971, 28.049], [-4.502, 6.923, 28.139], [-0.864, 4.662, 27.691], [-4.439, 2.57, 27.964]]}, "structure_relaxed_in_r2scan": {"lattice_angstrom": [[0.0, 8.633, 0.0], [-7.476, -4.317, 0.0], [4.217, 4.942, 44.727]], "species": ["As", "Sn", "Sn", "Sn", "Sn", "Sn", "Sn", "As", "As", "Sn", "Sn", "Ga", "Ga", "Ga", "O", "O", "O", "O", "O", "O", "O", "O", "O", "Ga", "Ga", "Ga", "Ga", "Ga", "Ga", "O", "O", "O", "O", "O", "O", "O", "O", "O", "Ga", "Ga", "Ga", "Ga", "Ga", "Ga", "O", "O", "O", "O", "O", "O", "O", "O", "O", "Ga", "Ga", "Ga", "Ga", "Ga", "Ga", "O", "O", "O", "O", "O", "O", "O", "O", "O", "Ga", "Ga", "Ga", "Ga", "Ga", "Ga", "O", "O", "O", "O", "O", "O", "O", "O", "O", "Ga", "Ga", "Ga", "Ga", "Ga", "Ga", "O", "O", "O", "O", "O", "O", "O", "O", "O", "Ga", "Ga", "Ga", "Ga", "Ga", "Ga", "O", "O", "O", "O", "O", "O", "O", "O", "O", "Ga", "Ga", "Ga", "Ga", "Ga", "Ga", "O", "O", "O", "O", "O", "O", "O", "O", "O", "Ga", "Ga", "Ga", "Ga", "Ga", "Ga", "O", "O", "O", "O", "O", "O", "O", "O", "O", "Ga", "Ga", "Ga", "Ga", "Ga", "Ga", "O", "O", "O", "O", "O", "O", "O", "O", "Sn", "Ga", "Ga", "Sn", "As", "As", "Sn", "Sn", "Sn", "Sn", "Sn", "As", "As", "Sn", "Sn", "Sn", "Sn", "As", "As", "As", "As", "Sn", "Sn", "Sn", "Sn", "As", "As", "As", "As", "Sn", "Sn", "Sn", "Sn", "As", "As", "As", "As", "Sn", "Sn", "Sn", "Sn"], "cartesian_positions_angstrom": [[-5.959, 0.282, -14.685], [-6.224, 4.678, -13.787], [-1.594, 8.274, -14.355], [-1.282, 3.851, -14.671], [-3.797, 1.905, -14.343], [-5.49, -1.281, -12.612], [-0.693, 2.117, -12.033], [-2.884, 7.23, -12.082], [-4.785, 3.155, -12.082], [-2.52, 4.58, -12.121], [-7.429, 1.458, -10.576], [-2.631, -1.358, -9.571], [-7.45, -1.582, -9.528], [-4.863, 2.999, -9.55], [-0.795, 7.089, -9.083], [-5.915, 1.49, -9.048], [-3.357, 0.161, -8.944], [-0.694, 4.442, -8.998], [-3.163, 2.866, -8.969], [-3.394, 5.731, -8.95], [-5.732, -1.478, -8.93], [-0.93, 1.347, -8.864], [-5.814, 4.422, -8.941], [-4.994, 0.014, -8.068], [0.01, 8.602, -8.057], [-2.467, 4.352, -8.072], [-2.493, 1.45, -7.733], [-4.98, -2.869, -7.739], [-7.472, 1.424, -7.509], [-4.222, 1.343, -6.742], [-1.529, -0.016, -6.721], [-1.718, 3.01, -6.732], [-1.707, 5.645, -6.718], [-6.722, 2.97, -6.727], [-4.245, -1.323, -6.701], [-6.505, 0.017, -6.705], [-4.011, 4.348, -6.712], [-6.682, -3.018, -6.687], [0.005, 2.849, -5.897], [-2.515, -1.426, -5.895], [-4.962, 2.898, -5.898], [-4.978, -0.0, -5.291], [-7.484, -4.31, -5.292], [-2.493, 4.309, -5.298], [-3.251, -0.125, -4.468], [-0.758, 1.566, -4.468], [-3.469, 2.879, -4.471], [-5.744, 4.178, -4.471], [-3.239, 5.884, -4.47], [-5.968, -1.432, -4.465], [-0.758, 4.189, -4.477], [-5.737, 1.566, -4.476], [-0.977, 7.196, -4.472], [-2.492, 1.439, -3.657], [-4.984, -2.878, -3.657], [0.0, 5.755, -3.657], [0.0, 2.878, -3.064], [-2.492, -1.439, -3.064], [-4.984, 2.878, -3.064], [-6.72, 0.128, -2.24], [-1.736, 2.75, -2.24], [-6.498, -2.878, -2.24], [-1.736, 0.128, -2.24], [-4.228, -1.567, -2.24], [-1.513, 5.755, -2.24], [-4.228, 4.445, -2.24], [-6.72, 2.75, -2.24], [-4.005, 1.439, -2.24], [-4.984, 0.0, -1.417], [-7.476, -4.316, -1.417], [-2.492, 4.316, -1.417], [-2.492, 1.439, -0.823], [-4.984, 5.755, -0.823], [-7.476, 1.439, -0.823], [-0.757, 1.311, 0.0], [-5.741, -1.311, 0.0], [-0.979, 4.316, 0.0], [-3.249, 5.627, 0.0], [-0.757, 7.322, 0.0], [-3.471, 0.0, 0.0], [-5.741, 1.311, 0.0], [-3.249, 3.006, 0.0], [-5.963, 4.316, 0.0], [0.0, 2.878, 0.823], [-2.492, -1.439, 0.823], [-4.984, 2.878, 0.823], [-4.984, 0.0, 1.417], [-7.476, -4.316, 1.417], [-2.492, 4.316, 1.417], [-4.228, 1.567, 2.24], [-6.72, -0.128, 2.24], [-4.005, -1.439, 2.24], [-6.72, -2.75, 2.24], [-1.736, -0.128, 2.24], [-6.498, 2.878, 2.24], [-1.736, 5.884, 2.24], [-4.228, 4.188, 2.24], [-1.513, 2.878, 2.24], [-2.492, 1.439, 3.064], [-4.984, -2.878, 3.064], [0.0, 5.755, 3.064], [0.0, 2.878, 3.657], [-2.492, -1.439, 3.657], [-4.984, 2.878, 3.657], [-5.742, -1.564, 4.484], [-3.249, 0.132, 4.484], [-5.966, 1.443, 4.489], [-0.759, 7.068, 4.488], [-5.736, 4.447, 4.485], [-0.981, 1.446, 4.487], [-3.249, 2.755, 4.49], [-0.757, 4.446, 4.491], [-3.473, 5.76, 4.49], [-4.985, 0.001, 5.298], [-7.474, -4.308, 5.293], [-2.494, 4.322, 5.308], [-2.496, 1.452, 5.893], [-4.984, -2.867, 5.9], [-0.008, 5.758, 5.903], [-6.72, -2.996, 6.714], [-6.724, 3.017, 6.713], [-1.748, 5.633, 6.725], [-6.497, 0.006, 6.728], [-4.234, 1.325, 6.722], [-1.524, 0.013, 6.719], [-4.231, -1.293, 6.725], [-1.741, 3.014, 6.74], [-4.001, 4.323, 6.735], [-4.99, 2.884, 7.514], [-2.496, 7.211, 7.53], [-7.478, -1.431, 7.549], [-0.01, 8.613, 8.118], [-5.012, 0.046, 8.138], [-2.471, 4.336, 8.152], [-5.734, 4.225, 8.938], [-0.709, 1.569, 8.942], [-3.298, 5.906, 8.954], [-0.994, 7.198, 8.954], [-5.955, -1.426, 8.974], [-0.748, 4.234, 8.981], [-5.779, 1.606, 8.97], [-3.461, 2.869, 9.007], [-3.3, -0.063, 8.984], [-5.012, -2.86, 9.784], [-2.381, 1.474, 9.818], [-0.039, 5.792, 10.022], [-5.021, 2.942, 10.288], [-2.556, -1.433, 10.313], [-7.439, -1.37, 10.373], [-1.689, 2.772, 11.142], [-1.89, 0.123, 11.123], [-6.688, 2.856, 11.185], [-6.709, 0.12, 11.246], [-1.616, 5.843, 11.2], [-4.22, 4.454, 11.227], [-6.563, -2.889, 11.25], [-4.282, -1.484, 11.282], [-4.798, 0.579, 11.868], [-2.399, 4.315, 11.841], [-0.198, -0.05, 11.849], [-5.046, -2.781, 12.837], [-2.478, 3.974, 14.263], [-0.75, 0.232, 14.202], [-0.056, 2.839, 14.417], [-4.717, 2.455, 14.622], [-3.33, -0.491, 14.538], [-2.615, 5.792, 16.331], [-7.325, 3.008, 16.302], [-3.464, 1.187, 16.63], [-7.092, -1.631, 17.036], [-5.851, 0.662, 17.576], [-1.414, 4.241, 18.596], [-5.343, 4.956, 17.464], [-1.362, 8.849, 18.517], [-6.395, 0.311, 20.137], [-2.516, 2.296, 20.035], [-6.29, 4.584, 20.035], [-2.565, 6.777, 19.85], [-0.166, 2.287, 21.455], [-3.93, -0.012, 21.539], [-0.262, 6.738, 21.351], [-3.913, 4.399, 21.561], [-0.991, 8.853, 23.273], [-4.791, 6.697, 23.399], [-0.987, 4.544, 23.231], [-4.785, 2.351, 23.289], [-6.154, 0.195, 24.707], [-2.393, 2.402, 24.538], [-6.126, 4.44, 24.716], [-2.403, 6.632, 24.679], [0.54, 2.232, 26.911], [-3.037, -0.062, 26.702], [0.626, 6.567, 26.764], [-3.163, 4.268, 26.39], [-0.747, 8.724, 28.183], [-4.58, 6.811, 28.236], [-0.838, 4.415, 27.681], [-4.36, 2.255, 27.95]]}}], "notes_on_the_results": {"notes": ["the search could add or remove atoms at the chemical potentials given, as if from a reservoir, and the interface energy includes what that gained; had the two crystals been their only source, with pure elements left over, the same cells would give 1.40 J/m², or less if those elements reacted in turn"]}, "run_times": ["structure search with the learned potential PET-MAD (198 atoms): 1,034 s on 16 vCPUs (AMD EPYC).", "r²SCAN relaxation in our DFT code (198 atoms): 912 s on 16 vCPUs (Intel Xeon).", "r²SCAN single point in our DFT code (198 atoms): 451 s on 60 vCPUs (Intel Xeon)."]}